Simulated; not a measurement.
{"formula": "KTlCO3", "space_group": "C2/c", "property": "spin–orbit splittings at the band edges", "method": {"name": "r²SCAN with spin–orbit coupling", "program": "dft", "known_error": "In our tests on 11 semiconductors with no atom heavier than tellurium, r²SCAN's split-off energies were typically 5% under the measured ones (in Carrier and Wei, arXiv:cond-mat/0403409), while its gaps are usually too narrow, and its spin splittings have had only one test against measurement (Sakano et al., arXiv:1205.3005)."}, "notes": ["The bands, and so the gap, were made self-consistent with spin–orbit coupling, with no atom moved.", "The crystal has an inversion, which with time reversal keeps every level twofold, so no band's spins are split.", "Coordinates of k are in the reciprocal axes of the conventional cell.", "The remaining notes are on the crystal's structure and ground state.", "The gap in r²SCAN is typically 20 to 30% too narrow, by our tests.", "With spin–orbit coupling a gap in r²SCAN is usually too narrow, so it needn't be nearer the real one than the gap without."], "values": {"r²SCAN_gap_without_the_coupling_eV": 3.65, "r²SCAN_gap_with_the_coupling_eV": 3.46, "valence_top_at": "Γ", "conduction_bottom_at": "zone-boundary point k = (0.5, 0.5, −0.5)", "valence_spin_splitting_meV": 0, "valence_spin_splitting_coefficient_α_eV_Å": 0, "conduction_spin_splitting_meV": 0, "conduction_spin_splitting_coefficient_α_eV_Å": 0}, "structure": {"cell": {"a": 5.891, "b": 9.88, "c": 6.793, "beta": 98.39}, "sites": [["K", "4a", 0, 0, 0], ["Tl", "4e", 0, 0.3368, 0.25], ["C", "4e", 0, 0.6583, 0.25], ["O", "4e", 0, 0.7883, 0.25], ["O", "8f", 0.1693, 0.4079, 0.6941]], "relaxed_in": "r²SCAN", "starting_structure": "a calculated one, made by putting other elements into a structure from the Materials Project or the Crystallography Open Database and relaxing it with the learned potential PET-OMat"}, "ground_state": {"method": "r²SCAN", "program": "dft", "energy_above_hull_meV_per_atom": 10, "magnetic_order": "none"}, "notes_on_the_results": {"notes": ["Without the coupling, neither edge is a threefold level that lies clear of the other bands, so no split-off energy is given."]}, "run_times": {"this_property": ["r²SCAN+SOC single point with band energies (12 atoms, 48 k-points, with a search for the band edges over many further k-points): 13 s on 16 vCPUs (AMD EPYC)."]}}